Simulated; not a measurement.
{"formula": "Sr5In4Ga", "space_group": "P4/mmm", "property": "plasma frequency and Fermi velocity", "method": {"name": "r²SCAN", "program": "The DFT code and BoltzTraP2 26.3.1", "known_error": "In our tests on 28 metals, its plasma frequencies missed the measured ones by 13% in the median and were mostly too high, most of all in the magnets Fe and FeSn, at 1.7 and 2.6 times the measured."}, "notes": ["BoltzTraP2 interpolated the bands from 180 irreducible k-points. The sums over the Fermi surface are at 300 K, without spin–orbit coupling. The plasma frequency is Drude's, unscreened. All electrons are taken to have one mean free path λ, which isn't calculated. Correlations that make electrons heavier are left out."], "structure": {"cell": {"a": 4.01, "c": 20.227}, "sites": [["Sr", "1a", 0, 0, 0], ["Sr", "2g", 0, 0, 0.2038], ["Sr", "2g", 0, 0, 0.4075], ["In", "2h", 0.5, 0.5, 0.1018], ["In", "2h", 0.5, 0.5, 0.3054], ["Ga", "1d", 0.5, 0.5, 0.5]], "relaxed_in": "r²SCAN", "starting_structure": "a calculated one from the Alexandria database"}, "values": {"plasma_frequency_eV": 5.35, "rms_fermi_velocity_1e5_m_per_s": 8.49, "resistivity_times_mean_free_path_1e-16_ohm_m2": 15.0, "lowest_plasma_frequency_eV": 5.21, "highest_plasma_frequency_eV": 5.42, "resistivity_times_mean_free_path_along_best_axis_1e-16_ohm_m2": 14.2, "resistivity_times_mean_free_path_along_worst_axis_1e-16_ohm_m2": 17.2}, "ground_state": {"method": "r²SCAN", "program": "dft", "energy_above_hull_meV_per_atom": 45, "magnetic_order": "none"}, "notes_on_the_results": {"notes": ["The plasma frequency is 5.42 eV in the ab plane and 5.21 along c, with a root mean square of 5.35. On their own k-mesh, these sums have 0.49 states per eV and atom at the Fermi level.", "The resistivity times λ is 14.2 × 10⁻¹⁶ Ω m² in the ab plane and 17.2 along c, with a harmonic mean of 15.0."]}, "run_times": {"this_property": ["r²SCAN single point with band energies (10 atoms, 144 k-points, bands at 40 k-points): 26 s on 4 vCPUs (AMD EPYC).", "r²SCAN single point with band energies, 4 runs (10 atoms, 144 k-points): from 10 s (bands at 84 k-points) to 21 s (bands at 320 k-points) on 16 vCPUs (AMD EPYC), summing to 64 s.", "BoltzTraP2, band interpolation and Boltzmann transport, 3 runs (10 atoms, 11 bands): from 12 s (180 irreducible k-points) to 16 s (84 irreducible k-points) on 4 vCPUs (AMD EPYC), summing to 41 s.", "Together these used 22 vCPU-minutes."]}}